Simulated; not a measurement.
{"formula": "H3PO4", "space_group": "P2_1/c", "property": "relaxed structure and ground state", "method": {"name": "r²SCAN+rVV10", "program": "dft", "in_general": "The crystal is relaxed with density functional theory in a plane-wave PAW code, using r²SCAN+rVV10, with spin. That is r²SCAN, a meta-GGA functional, with the nonlocal rVV10 term for dispersion forces. DFT starts from a learned potential's guess (PET-MAD or PET-OMat) where that lies near the starting structure, and from the starting structure too where the guess goes far. A few collinear magnetic orders are tried wherever a moment survives, and the relaxation keeps the starting symmetry unless such an order lowers it. All this is at 0 K, for perfectly ordered crystals, without zero-point energy, spin–orbit coupling or a Hubbard U."}, "structure": {"cell": {"a": 5.626, "b": 4.752, "c": 11.34, "beta": 94.64}, "sites": [["H", "4e", 0.0297, 0.1471, 0.3235], ["H", "4e", 0.226, 0.0607, 0.962], ["H", "4e", 0.355, 0.0174, 0.6731], ["P", "4e", 0.2936, 0.6857, 0.8628], ["O", "4e", 0.1841, 0.113, 0.3747], ["O", "4e", 0.2098, 0.6799, 0.2467], ["O", "4e", 0.2231, 0.6442, 0.4722], ["O", "4e", 0.4321, 0.155, 0.6196]], "relaxed_in": "r²SCAN+rVV10", "starting_structure": "a calculated one from the Materials Project", "before_relaxation": {"space_group": "P2_1/c", "cell": {"a": 5.748, "b": 4.732, "c": 11.495, "beta": 95.8}, "sites": [["H", "4e", 0.0158, 0.1349, 0.3232], ["H", "4e", 0.2243, 0.0757, 0.9522], ["H", "4e", 0.3652, 0.0075, 0.6711], ["P", "4e", 0.2914, 0.6886, 0.8609], ["O", "4e", 0.1715, 0.1027, 0.3732], ["O", "4e", 0.2171, 0.6781, 0.2443], ["O", "4e", 0.2274, 0.6299, 0.4655], ["O", "4e", 0.4427, 0.1413, 0.618]]}}, "values": {"volume_Å3_per_atom": 9.44, "density_g_per_cm3": 2.15, "formation_energy_eV_per_atom": -1.641, "cohesive_energy_eV_per_atom": 4.38, "band_gap_eV": 6.66, "least_direct_gap_eV": 6.66, "magnetic_order": "none"}, "notes_on_the_results": {"notes": ["Relaxed H₃PO₄: space group P2_1/c, 32 atoms in the primitive cell, 9.44 Å³ per atom, 2.15 g/cm³", "Neighbours: H1 and H3 have 1 O at 1.01 to 1.02 Å, and face 1 O at 1.52 to 1.53 Å (O–H···O 173 to 175°). H2 has 1 O at 0.98 Å, and faces 1 O at 1.84 Å (O–H···O 154°). P has 4 O (1 at 1.50, 1 at 1.55 and 2 at 1.56 Å). O1, O3 and O4 have 1 H at 0.98 to 1.02 Å and 1 P at 1.55 to 1.56 Å. O2 has 1 P at 1.50 Å.", "The strongest bonds, judged by their lengths, form separate H₃PO₄ groups, and the shortest contact between those is H–O at 1.52 Å. Between atoms other than H it is O–O at 2.53 Å.", "Formation energy: −1.641 eV per atom, from H₂ molecules, black P (space group Cmce; measured enthalpies usually start from red P or else from white P, which lies higher) and O₂ molecules.", "Cohesive energy: 4.38 eV per atom, from free atoms. The elements' own are H 2.34, P 3.55, O 2.85.", "Magnetism: no moments survive from a start with parallel spins.", "Band gap (r²SCAN+rVV10): 6.66 eV, direct, at Γ."]}, "run_times": {"this_calculation": ["The learned potential PET-MAD, first guess at the structure, which DFT may not use (32 atoms): 15 s on 4 vCPUs (Intel Xeon).", "r²SCAN+rVV10 single point (32 atoms, 32 k-points, spin-polarised): 7 s on 16 vCPUs (AMD EPYC).", "r²SCAN+rVV10 relaxation, 2 runs (32 atoms): 10 s (32 k-points, 12 steps) and 21 s (128 k-points, 2 steps) on 16 vCPUs (AMD EPYC).", "r²SCAN+rVV10 single point with band energies, 2 runs (32 atoms, 32 k-points): 4 s (bands at 5 k-points) and 8 s (bands at 92 k-points) on 16 vCPUs (AMD EPYC).", "Together these used 14 vCPU-minutes."]}}